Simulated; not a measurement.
{"formula": "Tl4Ta2S11", "space_group": "P-1", "property": "band gap under pressure", "method": {"name": "r²SCAN+rVV10, from cells of slightly less and more volume with the shape and atoms relaxed, at 0 K", "program": "dft", "known_error": "In our tests of r²SCAN on nine mostly stiff crystals without moments, the gap's dE/d ln V was on average 1.0 eV from the measured one and its dE/dP 7 meV per GPa, though a soft crystal's error per GPa can be many times that."}, "notes": ["The slopes leave out spin–orbit coupling, which can change them.", "The remaining notes are on the crystal's structure and ground state.", "The gap in r²SCAN+rVV10 is typically 20 to 30% too narrow, by our tests."], "structure": {"cell": {"a": 7.716, "b": 8.872, "c": 13.251, "alpha": 73.02, "beta": 88.76, "gamma": 85.9}, "sites": [["Tl", "2i", 0.0035, 0.278, 0.3834], ["Tl", "2i", 0.2494, 0.5902, 0.9169], ["Tl", "2i", 0.2819, 0.0278, 0.9316], ["Tl", "2i", 0.4347, 0.2391, 0.522], ["Ta", "2i", 0.1644, 0.8887, 0.3105], ["Ta", "2i", 0.3824, 0.631, 0.198], ["S", "2i", 0.0295, 0.3208, 0.616], ["S", "2i", 0.0966, 0.9337, 0.7484], ["S", "2i", 0.1028, 0.5589, 0.1532], ["S", "2i", 0.1081, 0.8003, 0.1318], ["S", "2i", 0.1322, 0.1381, 0.1693], ["S", "2i", 0.2296, 0.9593, 0.4571], ["S", "2i", 0.2307, 0.5989, 0.3903], ["S", "2i", 0.3826, 0.5156, 0.685], ["S", "2i", 0.4583, 0.3467, 0.257], ["S", "2i", 0.4666, 0.8675, 0.2465], ["S", "2i", 0.4813, 0.2994, 0.9636]], "relaxed_in": "r²SCAN+rVV10", "starting_structure": "a measured one from the Crystallography Open Database"}, "values": {"gap_slope_with_pressure_meV_per_GPa": -75.3, "gap_slope_with_log_volume_eV": 1.68, "least_direct_gap_slope_with_log_volume_eV": 1.65, "hydrostatic_bulk_modulus_GPa": 22.3}, "ground_state": {"method": "r²SCAN+rVV10", "program": "dft", "energy_above_hull_meV_per_atom": 0, "band_gap_eV": 1.59, "band_gap_with_spin_orbit_eV": 1.54, "magnetic_order": "none"}, "notes_on_the_results": {"notes": ["With 2% less and more volume (steps of 0.02 in ln V), and the shape and atoms relaxed, the pressure changes by +0.48 and −0.42 GPa, which is a bulk modulus of 22.3 GPa. Each 1% of volume changes a by 0.67%, b by 0.30% and c by 0.14%, and the angles too.", "The r²SCAN+rVV10 gap changes by −34 meV when squeezed and by +33 meV when stretched, so dE/d ln V is 1.68 eV and dE/dP is −75.3 meV per GPa.", "The least direct gap changes by −33 meV when squeezed and by +33 meV when stretched, so its dE/d ln V is 1.65 eV and its dE/dP is −74.2 meV per GPa."]}, "run_times": {"this_property": ["r²SCAN+rVV10 relaxation in a fixed cell, 11 runs (34 atoms, 60 k-points): from 32 s (3 steps) to 2.2 min (7 steps) on 16 vCPUs, summing to 16 min.", "r²SCAN+rVV10 single point with band energies, 3 runs (34 atoms, 18 k-points, bands at 31 k-points): 19 to 27 s each on 16 vCPUs (AMD EPYC), summing to 68 s.", "Together these used 4.5 vCPU-hours."]}}